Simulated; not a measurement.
{"formula": "CoNi2Al3", "space_group": "P4/mmm", "property": "plasma frequency and Fermi velocity", "method": {"name": "r²SCAN", "program": "The DFT code and BoltzTraP2 26.3.1", "known_error": "In our tests on 28 metals, its plasma frequencies missed the measured ones by 13% in the median and were mostly too high, most of all in the magnets Fe and FeSn, at 1.7 and 2.6 times the measured."}, "notes": ["BoltzTraP2 interpolated the bands from 4760 irreducible k-points. The sums over the Fermi surface are at 300 K, without spin–orbit coupling. The plasma frequency is Drude's, unscreened. All electrons are taken to have one mean free path λ, which isn't calculated. Correlations that make electrons heavier are left out.", "These are the figures of the magnetic order that is given, and can change much with that order.", "The remaining notes are on the crystal's structure and ground state.", "r²SCAN puts the magnetic metals Cr, Fe and Co too low in energy beside many of their compounds, so one that has been made can seem unstable, most of all where that element is among its competing phases.", "r²SCAN can give a metal moments that are too large, or that the real one lacks, and can choose the wrong order."], "structure": {"cell": {"a": 2.881, "c": 8.431}, "sites": [["Co", "1a", 0, 0, 0], ["Ni", "2g", 0, 0, 0.3345], ["Al", "1d", 0.5, 0.5, 0.5], ["Al", "2h", 0.5, 0.5, 0.1632]], "relaxed_in": "r²SCAN", "starting_structure": "a calculated one from the Alexandria database"}, "values": {"plasma_frequency_eV": 6.11, "rms_fermi_velocity_1e5_m_per_s": 7.01, "resistivity_times_mean_free_path_1e-16_ohm_m2": 9.53, "lowest_plasma_frequency_eV": 5.16, "highest_plasma_frequency_eV": 6.54, "resistivity_times_mean_free_path_along_best_axis_1e-16_ohm_m2": 8.19, "resistivity_times_mean_free_path_along_worst_axis_1e-16_ohm_m2": 14.2, "spin_polarisation_of_current_percent": 36}, "ground_state": {"method": "r²SCAN", "program": "dft", "energy_above_hull_meV_per_atom": 7, "magnetic_order": "ferromagnetic"}, "notes_on_the_results": {"notes": ["The plasma frequency is 6.54 eV in the ab plane and 5.16 along c, with a root mean square of 6.11.", "The resistivity times λ is 8.19 × 10⁻¹⁶ Ω m² in the ab plane and 14.2 along c, with a harmonic mean of 9.53.", "The mean plasma frequency is 5.04 eV for the majority spin and 3.46 eV for the minority spin, which add in squares. In these sums the two spins have 0.18 and 0.16 states per eV and atom, with root-mean-square velocities of 7.86 and 5.86 × 10⁵ m/s. With one relaxation time, the current's spin polarisation is 36%, in favour of the majority spin."]}, "run_times": {"this_property": ["r²SCAN single point with band energies (6 atoms, 1,152 k-points, bands at 112 k-points, spin-polarised): 20 s on 4 vCPUs (AMD EPYC).", "r²SCAN single point with band energies, 13 runs (6 atoms, 1,152 k-points, spin-polarised): from 8 s (bands at 320 k-points) to 17 s (bands at 952 k-points) on 16 vCPUs (AMD EPYC), summing to 2.7 min.", "BoltzTraP2, band interpolation and Boltzmann transport, 4 runs (6 atoms): from 14 s (8 bands, 112 irreducible k-points) to 35 s (9 bands, 1,734 irreducible k-points) on 4 vCPUs (AMD EPYC), summing to 80 s.", "BoltzTraP2, band interpolation and Boltzmann transport (6 atoms, 9 bands, 4,760 irreducible k-points): 2.1 min on 32 vCPUs (AMD EPYC).", "Together these used 1.9 vCPU-hours."]}}